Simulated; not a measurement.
{"formula": "Ca3Ga4O9", "space_group": "Cmm2", "property": "surface energy and band edges", "of": {"face": "(0 1 0)", "terminations": ["half a plane of O, with CaGa2O2 at 0.14 Å beneath it as cut", "half a plane of O, with Ca3Ga2O5 at 1.43 Å beneath it as cut"]}, "method": {"name": "r²SCAN on a slab", "program": "dft"}, "notes": ["The cut leaves half of one plane on each side, and a face that ends in a whole plane can have very different values.", "The cut breaks 14.4 Ca–O (2.34 to 2.97 Å) and 5.3 Ga–O (1.81 to 1.87 Å) bonds per nm², for the two new faces together.", "The slab's two sides differ, so its energy and stress are their means, and any pair of numbers is in the order of the terminations.", "The slab is bare and stoichiometric. A learned potential (PET-OMat) chose its cut.", "The remaining notes are on the crystal's structure and ground state.", "The gap in r²SCAN is typically 20 to 30% too narrow, by our tests."], "caution": "Some of these results are doubtful; see the notes after them.", "structure": {"cell": {"a": 14.347, "b": 16.776, "c": 5.308}, "sites": [["Ca", "2a", 0, 0, 0], ["Ca", "4d", 0.2401, 0, 0.0519], ["Ca", "4e", 0, 0.4022, 0.0957], ["Ca", "8f", 0.1295, 0.2097, 0.0382], ["Ga", "4d", 0.3878, 0, 0.612], ["Ga", "4e", 0, 0.2624, 0.5321], ["Ga", "8f", 0.1088, 0.0941, 0.5149], ["Ga", "8f", 0.2005, 0.3346, 0.565], ["O", "2b", 0, 0.5, 0.7801], ["O", "4c", 0.25, 0.25, 0.7611], ["O", "4d", 0.1021, 0, 0.343], ["O", "4d", 0.3914, 0, 0.2727], ["O", "4e", 0, 0.1543, 0.4039], ["O", "4e", 0, 0.2718, 0.8691], ["O", "8f", 0.1006, 0.3048, 0.3646], ["O", "8f", 0.1133, 0.0899, 0.8506], ["O", "8f", 0.1697, 0.4149, 0.7782], ["O", "8f", 0.207, 0.1393, 0.3413]], "relaxed_in": "r²SCAN", "starting_structure": "a measured one from the Crystallography Open Database", "slab": {"atoms": 144, "thickness_A": 25.2, "surface_cell": {"a": 5.31, "b": 14.35, "gamma": 90.0}}}, "values": {"mean_surface_energy_J_per_m2": null, "ionisation_energy_eV": null, "electron_affinity_eV": null}, "ground_state": {"method": "r²SCAN", "program": "dft", "energy_above_hull_meV_per_atom": 0, "magnetic_order": "none"}, "notes_on_the_results": {"notes": ["As cut, the slab has an electric field inside, from a polar cut or from charge that passes between its sides, and it wasn't relaxed. Another termination of this face needn't have one. Such a field tilts a slab's levels, and makes its energy depend on its thickness. So its figures are unreliable, and none is given as a value."], "on_the_method": {"known_error": "None applies, since it gives no value."}}, "run_times": {"this_property": ["The learned potential PET-OMat, first guess at the structure, which DFT may not use (48 atoms): 12 s on 4 vCPUs (AMD EPYC).", "The learned potential PET-OMat, screening and relaxations of candidate slabs, 5 runs: from 2.0 min (at most 128 atoms, 1 face) to 13 min (at most 200 atoms, 8 faces) on 16 vCPUs, summing to 26 min.", "r²SCAN single point, 5 runs (cell with vacuum): from 9.7 min (240 atoms, 4 k-points) to 68 min (240 atoms, 20 k-points) on 32 vCPUs, summing to 2.9 h.", "r²SCAN single point, 15 runs: from 23 s (48 atoms, 28 k-points) to 19 min (144 atoms, 8 k-points, cell with vacuum) on 16 vCPUs, summing to 70 min.", "r²SCAN single point, 2 runs (48 atoms, 24 k-points): 39 to 40 s each on 4 vCPUs (AMD EPYC).", "r²SCAN relaxation in a fixed cell, 4 runs (cell with vacuum): from 4.7 min (96 atoms, 4 k-points, 7 steps) to 2.6 h (144 atoms, 8 k-points, 17 steps) on 16 vCPUs, summing to 4.4 h.", "r²SCAN single point with band energies, 2 runs (cell with vacuum): 27 min (144 atoms, 8 k-points, bands at 22 k-points) and 34 min (192 atoms, 4 k-points, bands at 12 k-points) on 16 vCPUs (AMD EPYC).", "r²SCAN single point with band energies (48 atoms, 12 k-points, bands at 1 k-point): 27 s on 4 vCPUs (AMD EPYC).", "HSE06 single point with band energies (48 atoms, 12 k-points, bands at 1 k-point): 2.5 min on 32 vCPUs (AMD EPYC).", "HSE06 single point (96 atoms, 4 k-points, cell with vacuum): 75 min on 32 vCPUs (AMD EPYC).", "Together these used 247 vCPU-hours.", "These runs were for 7 cuts of its faces together."]}}